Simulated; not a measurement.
{"formula": "Rb2InPuO6", "space_group": "Fm-3m", "property": "refractive index and optical absorption", "method": {"name": "r²SCAN by independent particles, moved to HSE06's gap, without excitons, local fields, phonons or spin–orbit coupling", "program": "dft", "known_error": "We have no test on magnets, and in our tests on 54 other crystals with direct gaps over 1.2 eV, it missed the refractive index measured below the gap by 3% on average."}, "notes": ["In a magnet one shift for all transitions is crude, and those within an ion's own shell, which colour many such crystals, are missing. Its magnetic order, with its orbitals, has less symmetry than the given structure, and so adds to any difference between polarisations. Domains, or warmth, would average that part out. With Pu, spin–orbit coupling could lower the edge by anything from almost nothing to about 1.2 eV, and no value from this spectrum is corrected for that. If p, d or f levels of Pu form a band edge, spin–orbit coupling mixes them, which can brighten a weak or forbidden transition, though not one that parity forbids. r²SCAN misplaces the f levels of Pu, so the transitions from or to them are unreliable.", "Spin–orbit coupling, which is left out, splits a partly filled f shell, and may change the gap and this spectrum markedly.", "The onsets share the error of HSE06's gap. We have no test on such magnets, and in our tests on four magnetic dioxides of actinides HSE06 missed the measured gap by 0.3 eV on average.", "The remaining notes are on the crystal's structure and ground state.", "A partly filled 5f shell has several states in r²SCAN, and a calculation can end in one that is up to 0.1 eV per atom above the lowest, with another gap and another ranking of the magnetic orders.", "r²SCAN puts the filled 5f levels of plutonium too high and the empty ones too low, so the real gap may be much wider than r²SCAN's, as it was by 1.5 to 2 eV in our tests of three dioxides.", "With spin–orbit coupling a gap in r²SCAN is usually too narrow, so it needn't be nearer the real one than the gap without.", "r²SCAN can choose the wrong magnetic order, or give one to a crystal that really has none."], "caution": "Some of these results are doubtful; see the notes after them.", "structure": {"cell": {"a": 8.41}, "sites": [["Rb", "8c", 0.25, 0.25, 0.25], ["In", "4a", 0, 0, 0], ["Pu", "4b", 0.5, 0.5, 0.5], ["O", "24e", 0.2607, 0, 0]], "relaxed_in": "r²SCAN", "starting_structure": "a calculated one from the Alexandria database"}, "values": {"refractive_index_at_long_wavelengths": 2.28, "electronic_permittivity": 5.19, "refractive_index_at_589_nm": 2.49, "abbe_number": null, "onset_of_direct_absorption_at_1_per_μm_eV": 2.76, "onset_above_band_gap_eV": 0.15, "onset_of_direct_absorption_at_10_per_μm_eV": 2.84, "direct_absorption_at_589_nm_per_μm": 0, "efficiency_of_an_ideal_solar_cell_0.5_μm_thick_by_direct_absorption_percent": 7.6}, "ground_state": {"method": "r²SCAN", "program": "dft", "energy_above_hull_meV_per_atom": 31, "magnetic_order": "antiferromagnetic"}, "notes_on_the_results": {"notes": ["Every transition is moved up by 0.84 eV, which makes the least direct gap 2.62 eV, as in HSE06. That is also its band gap, to within 0.02 eV.", "The transition across r²SCAN's least direct gap is forbidden or nearly so: its Kane energy 2|p|²/m is under 0.01 eV. The first transition at that point whose mean Kane energy is 1 eV or more lies 2.43 eV higher.", "The polarisations' onsets lie close together: their spread, from where one reaches 1 per μm to where all do, is 0.03 eV.", "Up to 10 eV, the mean ε₂, smoothed by 0.1 eV, has peaks of 4.8 at 3.0 eV, 9.7 at 5.2 eV and 4.2 at 6.6 eV.", "The mean index rises by 0.2922 from 656 to 486 nm, for an Abbe number of 5.1, which doesn't count, since the crystal absorbs at or near those wavelengths.", "Sunlight (AM1.5G) offers 4.9 mA/cm² above the band gap of 2.61 eV, of which a film 500 nm thick on a mirror, with no reflection at its front, absorbs 3.6. With only the radiative loss of a perfect absorber with that gap, a film's efficiency would be 7.6%.", "The order of its spins splits polarisations that the given structure makes alike, so the spread of the onsets is unsure, and the birefringence may owe something to that order.", "The remaining notes are on the crystal's structure and ground state.", "The ground state's moments on plutonium are the spins alone, without the orbital moments that spin–orbit coupling brings. The real moments on plutonium, and their order, may be quite different, or they may vanish."]}, "run_times": {"this_property": ["HSE06 single point with band energies (20 atoms, 32 k-points, bands at 1 k-point, spin-polarised): 5.7 min on 16 vCPUs (Intel Xeon).", "PBEsol+U single point, 2 runs (20 atoms, 8 k-points, spin-polarised): 19 to 20 s each on 4 vCPUs (Intel Xeon).", "PBEsol+U search for the lowest filling of the orbitals (20 atoms, 8 k-points, spin-polarised, light settings): 15 s on 4 vCPUs (Intel Xeon).", "HSE06 single point (20 atoms, 32 k-points, spin-polarised): 3.4 min on 16 vCPUs (Intel Xeon).", "r²SCAN single point with independent-particle optics, 2 runs (20 atoms, 216 k-points, spin-polarised): 67 s (1 k-point for the optics, 54 empty bands) and 7.5 min (87 empty bands, k·p interpolation between the k-points) on 16 vCPUs (Intel Xeon).", "Together these used 4.8 vCPU-hours."]}}